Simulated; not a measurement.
{"film": "amorphous Y₂O₃", "guest": "Au", "charge": "+1", "method": "Plane-wave PAW DFT in our DFT code, at Γ, in fixed periodic cells with one added atom of the guest. Many starts were proposed by a learned potential, and r²SCAN found every structure here, with a cutoff of 330 eV, coarse grids and a held total spin. Energies are single points at those structures, with a free spin and the program's search for lower electronic states, in r²SCAN, r²SCAN+rVV10 and PBEsol at 570 eV, and in HSE06 and DD-PBE0 at 510 eV. (The cutoffs are smooth, and the program's warnings quote their upper ends, 10% higher.) Another method may prefer another site, spin or path than r²SCAN's. DD-PBE0 is PBE0 with 1/ε∞ of exact exchange, here 0.26. A full shell with a wide gap was tested for a magnetic state only in r²SCAN. There is no spin–orbit coupling, and no thermal or zero-point term. A cell's highest filled and lowest empty Kohn–Sham levels are given where they lie at the guest, shifted for its images, which can put them outside the gap.", "cells": "The film is modelled by 6 periodic cells, with no surface, which were chosen from 12 for a low energy and a wide gap. First the learned potential PET-MAD-S 1.6 quenched them from the melt at a median rate of about 600 K/ps, with springs to keep hot anions from pairing. r²SCAN, in an earlier build of our DFT code, then aged each by keeping whichever of over 100 local disturbances lowered it, and r²SCAN+rVV10 relaxed it to zero stress. This record uses 1 of them. Cell 1 is left out, as its film partly crystallised during the searches.", "check_against_measurements": "This film and charge haven't been checked. In the method's main check, which it missed, singly charged ions' barriers in SiO₂ and As₂Se₃ were about a quarter too low. Six looser comparisons were from 56% too low to 31% too high, and four disputed or doubtful measurements were missed by factors of 2 to 9.", "known_errors": "Cells' barriers scatter by a median 21% of their mean. A missed chain leaves a barrier too high, and a missed site too low. Searched twice as hard from another seed, 11 barriers under 2.8 eV moved by a mean of 7% (37% at worst). Higher ones are usually too high: 11 moved by a mean of 12% (39% at worst), mostly downwards. The RPA, at r²SCAN's structures, differed from 113 full shells' barriers by a mean of 4%, and VASP's r²SCAN from 14 barriers by 1%. In cells four times as large, 9 barriers at charge +1 moved by a mean of 1.4%, and 3 other saddles weren't found again. Real films have rarer and deeper traps, and other defects, than a few small cells do.", "film_alone": {"atoms_in_a_cell": {"O": 63, "Y": 42}, "density_g_per_cm3": 5.19, "r²SCAN_permittivity_at_Γ_as_a_median_of_three_cells": {"static": 17.87, "optical": 3.85}, "gap_at_Γ_eV": {"r²SCAN": 4.22, "r²SCAN+rVV10": 4.15, "PBEsol": 3.64, "HSE06": 5.21, "DD-PBE0": 6.03}}, "definitions": "A cell's barrier is the highest top on the lowest chain of hops found that takes the guest from its lowest site to a site at least 10 Å away, and counts from the lowest site. The search, in r²SCAN, pulled the guest from the low sites in many directions, ran elastic bands between some of them, converged the saddles that mattered, and relaxed to both sides of each. The other methods were run only at the first site and r²SCAN's one or two highest tops, so they can miss their own highest. It's that atom's own barrier, with no field and no other defect. The charge is the whole cell's, and the barrier has no correction for its images. The film's strain energy is that of its atoms as they stand, with the guest taken away, over the untouched film. Its lasting change compares the last site with the first, each emptied and relaxed. Two of the film's atoms count as bonded up to 0.33 Å over their covalent radii's sum, unless both are Si, Ge, B or P and they share two or more N, O or C neighbours. A bond is listed as broken or made only if their distance also changes by over 0.5 Å, and a metal's contacts with metals, Si or Ge aren't listed.", "this_charge's_mean_energy_over_the_stablest_at_mid-gap_eV": {"r²SCAN": 0.0, "HSE06": 0.0}, "mean_barrier_eV": {"r²SCAN": 2.92, "r²SCAN+rVV10": 2.94, "PBEsol": 2.55, "HSE06": 2.86, "DD-PBE0": 2.88}, "methods_spread_percent_of_r²SCAN's": 13, "rates": {"about": "log₁₀ of the rate a second of such a move, from each method's mean barrier, with an assumed prefactor of 10¹³ a second, no field, and the film and the charge unchanged. An error of 0.2 eV is 1.5 powers of ten at 400 °C.", "100 °C": {"r²SCAN": -26.4, "r²SCAN+rVV10": -26.7, "PBEsol": -21.4, "HSE06": -25.6, "DD-PBE0": -25.9, "r²SCAN's_slowest_and_fastest_cells": [-26.4, -26.4]}, "400 °C": {"r²SCAN": -8.9, "r²SCAN+rVV10": -9.0, "PBEsol": -6.1, "HSE06": -8.4, "DD-PBE0": -8.6, "r²SCAN's_slowest_and_fastest_cells": [-8.9, -8.9]}}, "by_cell": {"cell 2": {"search": "6 paths that a learned potential proposed, 213 pulls and 16 bands met 142 sites and 28 converged saddles, in 8,754 force calls, of which the last 4,762 gained little or nothing.", "barrier_eV": {"r²SCAN": 2.92, "r²SCAN+rVV10": 2.94, "PBEsol": 2.55, "HSE06": 2.86, "DD-PBE0": 2.88}, "r²SCAN": {"lowest_site": {"film's_bonds_changed": {"broken": {"Y–O": 8}, "made": {"Y–O": 8}}, "neighbours_Å": "O 1.98, O 1.99, Y 2.84, Y 3.10", "guest's_Bader_charge_e": 0.21, "cell's_moment_μB": 0, "lowest_empty_level": {"over_the_film's_valence_edge_eV": 3.61, "share_on_the_guest": 0.23}, "film's_strain_energy_eV": 1.22, "atoms_within_3.6_Å_of_the_guest_xyz": "O -1.22 -1.19 1.02; O 1.17 1.42 -0.76; O 2.07 -0.95 1.51; Y -2.41 1.03 1.09; Y 3.06 0.32 -0.23; Y 0.78 -2.00 -2.24; O -1.70 2.61 -0.37; Y 0.30 -1.67 2.75; Y -2.51 -1.99 -0.69; O 0.14 -0.22 -3.27; Y 0.80 3.23 0.49; O 2.70 -1.71 -1.05; O 1.93 1.96 2.05; O -0.67 -3.34 -1.08"}, "highest_top": {"distance_from_the_lowest_site_Å": 6.0, "film's_bonds_changed_since_then": {"broken": {"Y–O": 13}, "made": {"Y–O": 12}}, "neighbours_Å": "O 2.05, O 2.12, O 2.48, Y 2.68, Y 2.88, Y 2.90", "guest's_Bader_charge_e": 0.18, "cell's_moment_μB": 0, "lowest_empty_level": {"over_the_film's_valence_edge_eV": 3.15, "share_on_the_guest": 0.32}, "film's_strain_energy_eV": 2.62, "atoms_within_3.6_Å_of_the_guest_xyz": "O 2.04 0.18 -0.16; O -1.63 -0.59 -1.22; O -1.66 0.72 1.70; Y 0.80 1.50 -2.08; Y -0.02 -2.49 -1.46; Y -0.07 -0.62 2.83; O 0.99 -2.75 0.46; Y -2.70 -1.19 0.78; O 1.17 -0.96 -2.82; Y 2.64 -1.49 1.30; O -1.16 2.89 -1.14; O 1.64 2.86 -0.56; Y 2.53 1.94 1.14; O 1.97 0.46 2.81; O -1.71 -3.05 0.13; Y -2.64 2.34 0.40"}, "hops": [{"top_eV": 1.28, "neighbours_at_the_top_Å": "O 1.99, O 2.12, O 2.38, Y 2.81, Y 3.18", "next_site_eV": 0.44, "neighbours_there_Å": "O 1.95, O 2.01, O 2.59, Y 3.01", "guest_moves_Å": 1.0, "film's_largest_move_Å": 1.8}, {"top_eV": 2.21, "neighbours_at_the_top_Å": "O 2.04, O 2.36, O 2.41, Y 2.74", "next_site_eV": 1.11, "neighbours_there_Å": "O 2.02, O 2.04, Y 2.71, Y 3.27", "guest_moves_Å": 2.2, "film's_largest_move_Å": 1.2, "lesser_sites_passed": 3}, {"top_eV": 2.4, "neighbours_at_the_top_Å": "O 2.14, O 2.43, O 2.44, Y 2.77, Y 2.80, Y 2.84, Y 2.99", "next_site_eV": 1.63, "neighbours_there_Å": "O 2.03, O 2.10, O 2.42, Y 2.69, Y 2.94, Y 3.11", "guest_moves_Å": 2.4, "film's_largest_move_Å": 0.5, "lesser_sites_passed": 1}, {"top_eV": 2.92, "neighbours_at_the_top_Å": "O 2.05, O 2.12, O 2.48, Y 2.68, Y 2.88, Y 2.90", "next_site_eV": 1.81, "neighbours_there_Å": "O 1.98, O 2.03, Y 2.98", "guest_moves_Å": 3.5, "film's_largest_move_Å": 1.2, "lesser_sites_passed": 4}, {"top_eV": 2.75, "neighbours_at_the_top_Å": "O 2.01, O 2.36, O 2.38, Y 2.82, Y 2.94, Y 3.06", "next_site_eV": 1.92, "neighbours_there_Å": "O 1.99, O 2.00, O 2.59, Y 2.81, Y 2.85", "guest_moves_Å": 1.9, "film's_largest_move_Å": 1.0, "lesser_sites_passed": 1}, {"top_eV": 2.7, "neighbours_at_the_top_Å": "O 1.99, O 2.44, O 2.51, Y 2.71, Y 3.02, Y 3.03", "next_site_eV": 1.83, "neighbours_there_Å": "O 2.00, O 2.10, O 2.38, Y 2.75", "guest_moves_Å": 3.3, "film's_largest_move_Å": 2.1, "lesser_sites_passed": 5}], "film's_bonds_changed_at_the_end": {"broken": {"Y–O": 12}, "made": {"Y–O": 10}}, "lasting_change_in_the_film_eV": 0.75}}}, "doubts": ["Some of these results are doubtful; see the notes after them."], "notes_on_the_results": {"doubts": ["In cell 2 the guest leaves the film damaged, so a lower way probably exists, which may be a collective one."]}, "run_times": ["further relaxations at one charge, in r²SCAN at the searches' cutoff, in our DFT code (106 atoms): 77 s on one H100.", "a stretch of the search for hops, in r²SCAN at the searches' cutoff, in our DFT code, 2 runs (106 atoms): 372 to 480 s each on one H100.", "searches for saddles and their ends with a learned potential, and not DFT, 2 runs (106 atoms): 471 to 610 s each on one shared H100.", "saddles from proposed paths, in r²SCAN at the searches' cutoff, in our DFT code (106 atoms): 107 s on one H100.", "bands that could complete a lower chain, in r²SCAN at the searches' cutoff, in our DFT code (106 atoms): 37 s on one H100.", "single points in r²SCAN, with the search for lower states, in our DFT code, 4 runs (105 to 106 atoms): 199 to 643 s each on 8 vCPUs (AMD EPYC 9755).", "single points in r²SCAN, then r²SCAN+rVV10, then PBEsol, with the search for lower states, in our DFT code, 3 runs (106 atoms): 176 to 210 s each on 8 vCPUs (AMD EPYC 9755).", "single points in HSE06, then DD-PBE0, with the search for lower states, in our DFT code, 3 runs (106 atoms): 20 to 21 s each on one H100.", "relaxations of the film with the guest taken out, in r²SCAN at the searches' cutoff, in our DFT code (105 atoms): 311 s on 4 vCPUs (AMD EPYC 9755)."]}